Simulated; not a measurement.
{"formula": "Ca2(Se2O5)(SeO3)", "space_group": "P-1", "property": "point defect", "of": {"defect": "S on O's site", "site": ["O", "2i", 0.2486, 0.0731, 0.9628]}, "method": {"name": "HSE06 supercell at one k-point, with the atoms held where r²SCAN left them after a search in PBEsol, and corrected for its size", "program": "VASP 6.6.1, with our DFT code for the band gap and the permittivities, and pydefect 0.10.1 for the correction"}, "notes": ["No charge more positive than +4 was calculated, though it may reach one, so a level may be missing. An electron that might trap itself beside it wasn't sought. Only the nearest neighbours are listed, so longer bonds may be left out.", "The remaining notes are on the crystal's structure and ground state.", "The gap in r²SCAN is typically 20 to 30% too narrow, by our tests."], "caution": "Some of these results are doubtful; see the notes after them.", "structure": {"cell": {"a": 5.521, "b": 8.255, "c": 8.725, "alpha": 92.8, "beta": 95.91, "gamma": 97.33}, "sites": [["Ca", "2i", 0.2079, 0.3392, 0.0381], ["Ca", "2i", 0.258, 0.5442, 0.6525], ["Se", "2i", 0.225, 0.1774, 0.4207], ["Se", "2i", 0.2734, 0.9435, 0.8177], ["Se", "2i", 0.3242, 0.6899, 0.2396], ["O", "2i", 0.0054, 0.0222, 0.3112], ["O", "2i", 0.0484, 0.3147, 0.4782], ["O", "2i", 0.0484, 0.5733, 0.1788], ["O", "2i", 0.1819, 0.7547, 0.8702], ["O", "2i", 0.2486, 0.0731, 0.9628], ["O", "2i", 0.3674, 0.2668, 0.2798], ["O", "2i", 0.4114, 0.6267, 0.4159], ["O", "2i", 0.4903, 0.4178, 0.86]], "relaxed_in": "r²SCAN", "starting_structure": "a calculated one from the Materials Project"}, "values": {"host_band_gap_eV": 4.92, "stable_charges": null, "transition_levels": [{"charges": "+4/+2", "above_valence_band_eV": 1.06, "below_conduction_band_eV": 3.86}, {"charges": "+2/0", "above_valence_band_eV": 1.48, "below_conduction_band_eV": 3.44}, {"charges": "0/-2", "above_valence_band_eV": null, "below_conduction_band_eV": null}]}, "ground_state": {"method": "r²SCAN", "program": "our DFT code", "energy_above_hull_meV_per_atom": 0, "magnetic_order": "none"}, "notes_on_the_results": {"notes": ["Charges from +4 to −2 were calculated, in a supercell of 78 atoms whose images lie 10.5 Å apart. There, at one mean-value k-point, away from Γ, VASP relaxed 25 defect structures with PBEsol, and then, with r²SCAN, the best at each charge that the defect held. A relaxation stops, often at its first step in the second functional, once it is predicted to gain under 4 meV more in the first or 8 meV in the second, and that gain is counted. One that runs out of steps may have up to 50 meV left. The size correction (after Kumagai and Oba) uses a static permittivity of 6.0 to 11.7 by axis. Of three sites it is on the one that is lowest at a charge of 0, by 0.50 and 0.77 eV in PBEsol. Its other charges were started only there, and on another site its levels may differ. Of the eight sites that O has, only three were calculated.", "VASP then ran HSE06 on seven of the defect's structures and on the perfect cell, with the atoms held. Those are the states that were stable in r²SCAN or might become so, and the hybrid hasn't tested any other charge. The valence-band top is the perfect cell's highest level, moved by r²SCAN's step from its k-point to the true top, and the gap of 4.9 eV is HSE06's by our DFT code.", "The study in r²SCAN has these doubts. At a charge of −1, but for the move of the conduction-band bottom to HSE06's, electrons are bound hardly more deeply than in the perfect crystal, if at all, and may lie on the host. So that charge isn't counted. Whether a charge more negative than 0 is stable isn't known, since that turns on an energy that this method can't give. The hybrid ran only on its structures, so a level beside a charge of −1 isn't settled here either.", "As the Fermi level rises through the gap, the defect's charge seems to go from +4 to +2, then 0, then −2. (+4/+2) lies 1.06 eV above the valence-band top and 3.86 eV below the conduction-band bottom. It takes more than one electron at once (negative U), and there the charge +3 lies 0.21 eV higher. (+2/0) lies 1.48 eV above the valence-band top and 3.44 eV below the conduction-band bottom. It takes more than one electron at once (negative U), and there the charge +1 lies 0.38 eV higher. (0/−2) isn't settled, and came out 3.59 eV above the valence-band top and 1.34 eV below the conduction-band bottom. It takes more than one electron at once, but there the charge −1 lies 0.06 eV higher, so near that a negative U isn't shown.", "Counting from the valence-band top, the study from r²SCAN's energies, in the same gap, has (+4/+2) at 1.05 eV; (+2/0) at 1.41 eV; (0/−1) at 3.47 eV; (−1/−2) at 3.47 eV. Not all of that study's levels are settled.", "At a charge of 0, it has 1 Se at 2.08 Å and 1 Ca at 2.72 Å, where O had 1 Se at 1.65 Å and 1 Ca at 2.31 Å, and lies 0.5 Å off the site. At a charge of −2, it has 2 Se at 2.10 to 2.44 Å and 1 Ca at 2.74 Å, where O had 1 Se at 1.65 Å and 1 Ca at 2.31 Å, and lies 0.7 Å off the site. At a charge of +2, it has 1 O at 1.64 Å, where O had 1 Se at 1.65 Å and 1 Ca at 2.31 Å (of which 1 Ca is now 2.92 Å away and 1 Se is now 2.25 Å away), and lies 0.9 Å off the site. At a charge of +4, it has 2 O at 1.50 Å, where O had 1 Se at 1.65 Å and 1 Ca at 2.31 Å (of which 1 Ca is now 2.89 Å away and 1 Se is now 2.44 Å away), and lies 1.1 Å off the site, and 2 O atoms have moved 0.8 to 0.9 Å off their sites.", "At a charge of +4, HSE06 leaves a force of 1.0 eV/Å, net of any in the perfect cell, on an atom, so that state might gain up to some tenths of an eV by relaxing.", "HSE06 often makes so wide a gap too narrow, by a few tenths of an eV or, in the widest, by over 2 eV, so levels may lie further from one edge or both than is given, and one just inside the true gap may be missed."], "on_the_method": {"known_error": "This sort of defect wasn't checked systematically, but donors' levels deeper than 0.1 eV were 0.3 eV from measured ones on average, and anion vacancies' 0.5 eV."}}, "run_times": {"this_property": ["Our DFT code, r²SCAN single point (26 atoms, 24 k-points): 18 s on 4 vCPUs (AMD EPYC).", "Our DFT code, HSE06 single point with band energies (26 atoms, 18 k-points, bands at 2 k-points): 3.3 min on 16 vCPUs (AMD EPYC).", "Our DFT code, r²SCAN single point with band energies (26 atoms, 64 k-points, bands at 4 k-points): 13 s on 16 vCPUs (AMD EPYC).", "Our DFT code, r²SCAN DFPT Γ-point phonons, permittivity and Born charges with their ground state (26 atoms, 24 k-points, further k-points of its own for the field's response): 90 s on 16 vCPUs (AMD EPYC).", "pydefect, finite-size charge corrections, 31 runs: 2 to 4 s each on 4 vCPUs (AMD EPYC), summing to 75 s.", "Its runs, timed or not, include those on the perfect crystal, and the semilocal search for the defect's structures."]}}